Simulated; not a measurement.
{"formula": "Ba5SiO4Cl6", "space_group": "C2/c", "property": "band gap under pressure", "method": {"name": "r²SCAN, from cells of slightly less and more volume with the shape and atoms relaxed, at 0 K", "program": "dft", "known_error": "In our tests of r²SCAN on nine mostly stiff crystals without moments, the gap's dE/d ln V was on average 1.0 eV from the measured one and its dE/dP 7 meV per GPa, though a soft crystal's error per GPa can be many times that."}, "notes": ["The remaining notes are on the crystal's structure and ground state.", "The gap in r²SCAN is typically 20 to 30% too narrow, by our tests."], "caution": "Some of these results are doubtful; see the notes after them.", "values": {"gap_slope_with_pressure_meV_per_GPa": null, "gap_slope_with_log_volume_eV": null, "least_direct_gap_slope_with_log_volume_eV": null, "hydrostatic_bulk_modulus_GPa": 35.6}, "structure": {"cell": {"a": 9.485, "b": 14.791, "c": 11.777, "beta": 104.7}, "sites": [["Ba", "4e", 0, 0.7019, 0.25], ["Ba", "8f", 0.0541, 0.1271, 0.4803], ["Ba", "8f", 0.1535, 0.4225, 0.1334], ["Si", "4e", 0, 0.9227, 0.25], ["O", "8f", 0.0786, 0.02, 0.8674], ["O", "8f", 0.1211, 0.1438, 0.7145], ["Cl", "4c", 0.25, 0.25, 0], ["Cl", "4e", 0, 0.2584, 0.25], ["Cl", "8f", 0.1314, 0.3499, 0.5498], ["Cl", "8f", 0.1771, 0.4713, 0.8674]], "relaxed_in": "r²SCAN", "starting_structure": "a measured one from the Crystallography Open Database"}, "ground_state": {"method": "r²SCAN", "program": "dft", "energy_above_hull_meV_per_atom": 0, "band_gap_eV": 5.36, "magnetic_order": "none"}, "notes_on_the_results": {"notes": ["With 2% less and more volume (steps of 0.02 in ln V), and the shape and atoms relaxed, the pressure changes by +0.75 and −0.67 GPa, which is a bulk modulus of 35.6 GPa. Each 1% of volume changes a by 0.53%, b by 0.29% and c by 0.17%, and the angles too.", "The r²SCAN gap changes by +60 meV when squeezed and by −75 meV when stretched. Those make no single slope. The squeezed side alone gives a dE/d ln V of −2.99 eV and the stretched side −3.74, and neither counts as a result.", "The least direct gap changes by +60 meV when squeezed and by −75 meV when stretched. Those make no single slope. The squeezed side alone gives a dE/d ln V of −2.99 eV and the stretched side −3.74, and neither counts as a result."]}, "run_times": {"this_property": ["r²SCAN relaxation in a fixed cell, 7 runs (32 atoms, 63 k-points): from 34 s (3 steps) to 52 s (5 steps) on 16 vCPUs (AMD EPYC), summing to 5.3 min.", "r²SCAN single point with band energies, 3 runs (32 atoms, 12 k-points, bands at 35 k-points): 22 to 24 s each on 16 vCPUs (AMD EPYC), summing to 69 s.", "Together these used 1.7 vCPU-hours."]}}